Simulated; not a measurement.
{"formula": "La6FeBi2", "space_group": "P-62m", "property": "magnetic ground state among collinear orders", "method": {"name": "r²SCAN+rVV10", "program": "dft", "known_error": "On metals of V to Ni other than oxides and halides in our tests, it told rightly whether a magnet has a net moment or is an antiferromagnet in 82 of 96, made strong magnets' net moments 14% too large on average, and gave moments to 13 of 22 that have no magnetic order. Its competing phases and elements may have used any of our builds. Put on one zero, their energies agreed within 0.13 meV per atom in nine of ten, but about one magnetic run in fifty ended in another state."}, "notes": ["The moments are spins alone, and a site's is that within a sphere whose radius is about 0.4 of its atom's shortest bond.", "A label such as La1 counts that element's sites, in the structure's order.", "The values with spin–orbit coupling rest on a further run, with no atom moved and the spins started along c. All the others leave it out.", "r²SCAN puts the magnetic metals Cr, Fe and Co too low in energy beside many of their compounds, so one that has been made can seem unstable, most of all where that element is among its competing phases.", "Plain r²SCAN's moments in the antiferromagnetic metals that we tested were about right where the measured ones are large, but 1 to 2 μB too high where those are about 2 μB or less. Plain r²SCAN also gives moments, small or large, to many metals that have no magnetic order."], "caution": "Some of these results are doubtful; see the notes after them.", "values": {"magnetic_order": "antiferromagnetic", "kind_of_order_is_decided_in_this_method": true, "net_moment_μB_per_formula_unit": 0.0, "site_moments_μB": {"La1": [0.2, -0.2, 0.13, -0.13], "Fe": [2.81, -2.81]}, "with_spin_orbit": {"sizes_of_spin_moments_μB": {"La": {"from": 0.0, "to": 0.19}, "Fe": 2.8}}, "without_it_on_the_same_k_points": {"sizes_of_spin_moments_μB": {"La": {"from": 0.0, "to": 0.19}, "Fe": 2.8}}, "list_of_orders": [{"order": "spins opposed in none of the Fe–Fe pairs at 4.44 Å and 2/3 at 8.74 Å", "energy_meV_per_magnetic_atom": -14.5}, {"order": "parallel spins on Fe", "energy_meV_per_magnetic_atom": 0}, {"order": "the ground state's order (spins opposed in all of the Fe–Fe pairs at 4.44 Å and 2/3 at 8.74 Å)", "energy_meV_per_magnetic_atom": 24}, {"order": "spins opposed in all of the Fe–Fe pairs at 4.44 Å and none at 8.74 Å", "energy_meV_per_magnetic_atom": 51}]}, "structure": {"cell": {"a": 8.52, "c": 4.585}, "sites": [["La", "3f", 0.4184, 0, 0], ["La", "3g", 0.7761, 0, 0.5], ["Fe", "1a", 0, 0, 0], ["Bi", "2d", "1/3", "2/3", 0.5]], "relaxed_in": "r²SCAN+rVV10", "starting_structure": "a guess, made by putting other elements into another crystal's structure, and relaxing or resizing it with learned potentials"}, "ground_state": {"method": "r²SCAN+rVV10", "program": "dft", "energy_above_hull_meV_per_atom": 88}, "notes_on_the_results": {"notes": ["By their coarse meshes of k-points, the list's energies can be several meV off.", "Spins are opposed in all of the Fe–Fe pairs at 4.58 Å. The spins form alternating (101) layers, 3.9 Å apart.", "This is the lowest state found from six collinear starts. The list's distances and energies, per Fe, are from rougher runs with fewer k-points, on the structure relaxed from parallel spins. With the two compared states relaxed and with the full k-points, this state lies 25 meV per Fe below the state whose large Fe spins are parallel. The order that is lowest in the list ends 2.9 meV per Fe above this one. The list leaves out further states, from +83 up.", "By our own fit to the orders' energies, the couplings compete. So a non-collinear order, which this search leaves out, may be lower.", "In its magnetic order, a distortion shifts atoms by up to 0.03 Å, which is averaged out in the structure that is given."]}}